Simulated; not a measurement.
{"formula": "YMgAlSe4", "space_group": "Imma", "property": "point defect", "of": {"defect": "V on Mg's site"}, "method": {"name": "HSE06 supercell at one k-point, with the atoms held where r²SCAN+rVV10 left them after a search in PBEsol, and corrected for its size", "program": "VASP 6.6.1, with our DFT code for the band gap and the permittivities, and pydefect 0.10.1 for the correction", "known_error": "Twelve levels of V to Ni in five semiconductors, none an oxide or halide, lay 0.2 eV too near the valence band on average and up to 0.75."}, "notes": ["Charges from +3 to −1 were calculated, in a supercell of 56 atoms whose images lie 11.1 Å apart. There, at one mean-value k-point, away from Γ, VASP relaxed 28 defect structures with PBEsol, and then, with r²SCAN+rVV10, the best at each charge that the defect held. A relaxation stops, often at its first step in the second functional, once it is predicted to gain under 4 meV more in the first or 8 meV in the second, and that gain is counted. One that runs out of steps may have up to 50 meV left. The size correction (after Kumagai and Oba) uses a static permittivity of 11.8 to 13.5 by axis.", "VASP then ran HSE06 on four of the defect's structures and on the perfect cell, with the atoms held. Those are the states that were stable in r²SCAN or might become so, with any other spin that lay lowest in PBEsol but that neither of the two could hold, and the hybrid hasn't tested any other charge. The valence-band top is the perfect cell's highest level, moved by r²SCAN's step from its k-point to the true top, and the gap of 1.4 eV is HSE06's by our DFT code.", "Where V has a partly filled d or f shell, its levels are less sure, since its structures and spins come from semilocal functionals, and a hybrid too can misplace such a shell.", "Only the nearest neighbours are listed, so longer bonds may be left out."], "caution": "The crystal's structure or ground state is in some doubt; see the notes after the results.", "structure": {"cell": {"a": 7.867, "b": 7.874, "c": 11.121}, "sites": [["Y", "4c", 0.25, 0.25, 0.25], ["Mg", "4a", 0, 0, 0], ["Al", "4e", 0, 0.25, 0.619], ["Se", "8h", 0, 0.0065, 0.7524], ["Se", "8i", 0.2408, 0.25, 0.9963]], "relaxed_in": "r²SCAN+rVV10", "starting_structure": "a calculated one from the Alexandria database"}, "values": {"host_band_gap_eV": 1.4, "stable_charges": [1, 0], "transition_levels": [{"charges": "+1/0", "above_valence_band_eV": 0.69, "below_conduction_band_eV": 0.71}]}, "ground_state": {"method": "r²SCAN+rVV10", "program": "our DFT code", "energy_above_hull_meV_per_atom": 58, "magnetic_order": "none"}, "notes_on_the_results": {"notes": ["As the Fermi level rises through the gap, the defect's charge goes from +1 to 0. (+1/0) lies 0.69 eV above the valence-band top and 0.71 eV below the conduction-band bottom. No negative state was found to be stable in the gap.", "Counting from the valence-band top, the study from r²SCAN+rVV10's energies, in the same gap, has (+2/+1) at 0.07 eV; (+1/0) at 0.80 eV.", "At a charge of +1, with two unpaired electrons and 92% of the atoms' spin on one V, it has 6 Se at 2.62 to 2.65 Å, where Mg had 6 Se at 2.74 Å. At a charge of 0, with three unpaired electrons and 96% of the atoms' spin on one V, it has 6 Se at 2.71 Å, where Mg had 6 Se at 2.74 Å.", "In HSE06 some of the charge is in a band at a charge of +3, so that state is left out.", "The remaining notes are on the crystal's structure and ground state.", "At its size, the gap in r²SCAN+rVV10 is typically 20 to 40% too narrow, by our tests, and can be under half the real one."]}, "run_times": {"this_property": ["Our DFT code, r²SCAN single point, 2 runs (14 atoms): 8 s (3×3×3 k-mesh) and 18 s (5×5×5 k-mesh) on 4 vCPUs (AMD EPYC).", "Our DFT code, r²SCAN single point with band energies (14 atoms, 3×3×3 k-mesh, bands at 47 k-points): 10 s on 16 vCPUs (AMD EPYC).", "Our DFT code, r²SCAN single point with band energies, 2 runs (14 atoms): 11 s (3×3×3 k-mesh, bands at 5 k-points) and 13 s (4×4×4 k-mesh, bands at 4 k-points) on 4 vCPUs.", "Our DFT code, HSE06 single point (14 atoms, 48 k-points): 2.2 min on 16 vCPUs (Intel Xeon).", "Our DFT code, r²SCAN DFPT Γ-point phonons, permittivity and Born charges with their ground state (14 atoms, 72 k-points, further k-points of its own for the field's response): 60 s on 16 vCPUs (AMD EPYC).", "pydefect, finite-size charge corrections, 33 runs: 2 to 4 s each on 4 vCPUs, summing to 69 s.", "Its runs, timed or not, include those on the perfect crystal, and the semilocal search for the defect's structures."]}}